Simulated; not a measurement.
{"formula": "Mg2NiRh5B2", "space_group": "P4/mbm", "property": "dilute substitutional solute", "of": {"solute": "Si"}, "method": {"name": "r²SCAN supercell, relaxed in a fixed cell and corrected for its strain", "program": "dft", "known_error": "In pure non-magnetic metals, plain r²SCAN missed 22 measured heats of solution by 0.13 eV on average and up to 0.5, 32 changes of volume by 0.6 Å³ and up to 3.8, with transition metals' the worst, and 18 bindings with a vacancy by 0.07 eV and up to 0.2, and all three heats at saturation were 0.3 to 0.7 eV too high; no compound was checked; no magnet was checked in this functional."}, "notes": ["An element's sites are numbered in the order in which the structure lists them.", "The remaining notes are on the crystal's structure and ground state.", "r²SCAN can give a metal moments that are too large, or that the real one lacks, and can choose the wrong order."], "values": {"replaces": "Ni", "heat_of_solution_from_its_element_eV": -3.39, "chemical_potential_of_the_replaced_atom_for_that_heat_from_its_element_eV": -0.33, "heat_of_solution_at_saturation_eV": -0.48, "change_of_volume_Å3_per_solute_atom": -0.1}, "structure": {"cell": {"a": 9.284, "c": 2.889}, "sites": [["Mg", "4g", 0.1763, 0.6763, 0], ["Ni", "2a", 0, 0, 0], ["Rh", "2c", 0, 0.5, 0.5], ["Rh", "8j", 0.0708, 0.2142, 0.5], ["B", "4g", 0.3728, 0.8728, 0]], "relaxed_in": "r²SCAN", "starting_structure": "a calculated one from the Materials Cloud three-dimensional crystals database, as copied in the data set Massive Atomic Diversity"}, "ground_state": {"method": "r²SCAN", "program": "dft", "energy_above_hull_meV_per_atom": 0, "magnetic_order": "ferromagnetic"}, "notes_on_the_results": {"notes": ["One atom of Si took the place of one of Ni or B or Mg or Rh in a ferromagnetic supercell of 80 atoms that repeats every 10.9 Å, and the atoms were relaxed in the fixed cell. Each of five unlike sites was calculated.", "Its heat of solution on Ni is −3.39 eV, counted from Si (space group Fd-3m), so dissolving it gives off heat. That is for the growth of the host that favours the solute most, with a chemical potential, counted from the element at 0 K, of −0.33 eV for Ni, in equilibrium with elemental Rh, solid Mg₂Rh₅B₃ (structure by analogy) and solid Mg₃Rh₅B₂ from the Materials Project. The heat would be −1.50 eV on B, −0.87 eV on Mg, 0.33 eV on Rh2 and 1.13 eV on Rh1, in the growth that favours each. So those differences needn't be site preferences. The Si prefers the site of Ni to that of B by 2.31 eV where the host is grown poorest in Ni or Rh, the site of Ni to that of B by 1.56 eV where it is poorest in B, and the site of Ni to that of B by 2.00 eV where it is poorest in Mg. At saturation the heat on Ni is −0.48 eV, with chemical potentials, counted from the elements at 0 K, of −2.67 eV for Si and −0.08 eV for Ni, in equilibrium with solid Mg₂Rh₅SiB₂ from OQMD. That heat depends on how stable solid Mg₂Rh₅SiB₂ really is, for which only a predicted structure was used. With little or no cost even then, it may dissolve far beyond the dilute limit, or form a compound that isn't listed.", "With the Si on Ni, relaxing moves the nearest atoms: 8 Rh by 0.04 Å inwards; 2 Ni by 0.08 Å outwards. The Si stays on the site, and as nearest neighbours has 8 Rh at 2.50 Å and 2 Ni at 2.97 Å. By the cell's stress and the host's bulk modulus, each atom of Si would hardly change the crystal's volume, by −0.1 Å³. The Si has next to no moment. It changes the crystal's net moment by −2.03 μB.", "On B the Si would change the volume by +10.1 Å³, and has 6 Rh at 2.26 to 2.31 Å and 1 Mg at 2.63 Å. On Mg it would change the volume by −1.4 Å³, and has 10 Rh at 2.48 to 3.26 Å, 3 B at 2.60 to 3.21 Å, 2 Mg at 2.92 Å and 1 Ni at 3.08 Å. On Rh2 it would change the volume by +0.3 Å³, and has 2 Ni at 2.33 Å, 2 B at 2.33 Å and 2 Rh at 2.60 to 2.63 Å. On Rh1 it would change the volume by +2.7 Å³, and has 4 B at 2.29 to 2.32 Å and 4 Rh at 2.50 Å.", "No site between the atoms was calculated. Each cell was relaxed again after the Si had been pushed 0.3 Å off its place, so that no symmetry could hold it. That lowered the cell's energy by 0.04 eV for the lone Si on Ni, 0.02 eV for the lone Si on B, 0.03 eV for the lone Si on Mg and 0.04 eV for the lone Si on Rh1, and the results above are for those forms. A lower form may still have been missed. Zero-point motion and the entropy of vibrations are left out."]}, "run_times": {"this_property": ["Choice of a supercell: 2 s on 16 vCPUs (Intel Xeon).", "r²SCAN single point, 8 runs (spin-polarised): from 32 s (20 atoms, 768 k-points) to 14 min (80 atoms, 192 k-points) on 16 vCPUs (AMD EPYC), summing to 46 min.", "r²SCAN single point, 4 runs (80 atoms, 192 k-points, spin-polarised): 14 to 41 min each on 32 vCPUs, summing to 2.0 h.", "r²SCAN relaxation in a fixed cell, 19 runs (80 atoms, 3×3×3 k-mesh, spin-polarised): from 69 s (4 steps) to 23 min (7 steps) on 16 vCPUs (AMD EPYC), summing to 2.4 h.", "Together these used 117 vCPU-hours.", "Its runs, timed or not, include those on the perfect crystal, but not any shared ones behind its elements' energies and its competing phases."]}}